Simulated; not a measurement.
{"formula": "Th3N4", "space_group": "R-3m", "property": "relaxed structure and ground state", "method": {"name": "PBE0", "program": "dft", "in_general": "The crystal is relaxed with density functional theory in a plane-wave PAW code, using PBE0, a hybrid functional with a quarter of exact exchange, with spin. DFT starts from a learned potential's guess (PET-MAD or PET-OMat) where that lies near the starting structure, and from the starting structure too where the guess goes far. A few collinear magnetic orders are tried wherever a moment survives, and the relaxation keeps the starting symmetry unless such an order lowers it. All this is at 0 K, for perfectly ordered crystals, without zero-point energy, spin–orbit coupling, a Hubbard U or long-range dispersion forces. Here r²SCAN relaxes each crystal first and searches its magnetic orders. PBE0 then relaxes it again on a coarser k-mesh, and its energy is corrected to the usual mesh by the change that r²SCAN shows between the two. In HSE06, where we tested it, that leaves an error of about 2 meV per atom in an insulator, and up to 20 in a metal. Where both functionals give a crystal no moments and a gap of over 0.15 eV, and r²SCAN shows that the coarser mesh displaces its structure, that is corrected in the same way.", "caveats": ["Here k is in the reciprocal axes of the conventional cell. PBE0 is meant for wide gaps. In our tests, those that it put under 5 eV were 0.5 eV too wide on average, though ZnO's and AgCl's were a little too narrow."]}, "notes": ["Thorium has no stable isotope, so this crystal is radioactive."], "structure": {"cell": {"a": 3.857, "c": 27.41}, "sites": [["Th", "3a", 0, 0, 0], ["Th", "6c", 0, 0, 0.2217], ["N", "6c", 0, 0, 0.1325], ["N", "6c", 0, 0, 0.377]], "relaxed_in": "PBE0", "starting_structure": "a measured one from the Crystallography Open Database", "before_relaxation": {"space_group": "R-3m", "cell": {"a": 3.875, "c": 27.39}, "sites": [["Th", "3a", 0, 0, 0], ["Th", "6c", 0, 0, 0.2221], ["N", "6c", 0, 0, 0.132], ["N", "6c", 0, 0, 0.3766]]}}, "values": {"volume_Å3_per_atom": 16.82, "density_g_per_cm3": 10.61, "formation_energy_eV_per_atom": -1.738, "band_gap_eV": 3.11, "least_direct_gap_eV": 3.55, "magnetic_order": "none"}, "measured": ["Measured at an unlisted temperature: a = 3.875 Å and c = 27.390 Å (Bowman and Arnold, Acta Crystallographica B 27, 243, 1971; COD 2107066). The relaxed volume is 0.8% smaller. In the measured cell, the relaxed fractional coordinates put every atom within 0.02 Å of its measured place."], "notes_on_the_results": {"notes": ["Relaxed Th₃N₄: space group R-3m, 7 atoms in the primitive cell, 16.82 Å³ per atom, 10.61 g/cm³", "Neighbours: Th1 has 6 N at 2.53 Å and 12 Th (6 at 3.78 and 6 at 3.86 Å) [ThN₆ octahedron, angles 81 to 99°]. Th2 has 7 N (3 at 2.30, 1 at 2.44 and 3 at 2.90 Å) and 12 Th (3 at 3.75, 3 at 3.78 and 6 at 3.86 Å). N1 has 4 Th (3 at 2.30 and 1 at 2.44 Å). N2 has 6 Th (3 at 2.53 and 3 at 2.90 Å).", "Formation energy: −1.738 eV per atom, from fcc Th (space group Fm-3m) and N₂ molecules.", "Magnetism: no moments.", "r²SCAN had relaxed the crystal to 17.00 Å³ per atom.", "Band gap (PBE0): 3.11 eV, indirect, from a point near k = (0.31, 0.35, 0.81) to the zone-boundary point k = (0, 0.5, 1). The least direct gap is 3.55 eV, at a point near k = (0.29, 0.35, 1). On this structure r²SCAN's gap is 1.78 eV, and its least direct gap is 2.18 eV. Here k is in the reciprocal axes of the conventional cell. PBE0 is meant for wide gaps. In our tests, those that it put under 5 eV were 0.5 eV too wide on average, though ZnO's and AgCl's were a little too narrow."]}, "run_times": {"this_calculation": ["r²SCAN single point, 4 runs (7 atoms): from 5 s (49 k-points) to 10 s (432 k-points) on 4 vCPUs, summing to 30 s.", "r²SCAN relaxation (7 atoms, 100 k-points, 7 steps): 10 s on 4 vCPUs (AMD EPYC).", "PBE0 relaxation (7 atoms, 49 k-points, 5 steps): 17 s on 16 vCPUs (AMD EPYC).", "r²SCAN single point with band energies, 3 runs (7 atoms, 100 k-points): from 5 s (bands at 57 k-points) to 11 s (bands at 61 k-points) on 4 vCPUs (AMD EPYC), summing to 23 s.", "PBE0 single point with band energies (7 atoms, 100 k-points, bands at 2 k-points): 18 s on 16 vCPUs (Intel Xeon).", "Together these used 14 vCPU-minutes."]}}